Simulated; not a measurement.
{"formula": "CsPbF3", "space_group": "Pm-3m", "property": "Bader charges", "method": {"name": "r²SCAN, with Bader's analysis of the density", "program": "our DFT code", "known_error": "In our tests on over 100 crystals, our DFT code's and VASP's mean charges of an element differed by 0.01 e in the median, and by about 0.3 e at most, in perchlorates, where our DFT code's match a calculation with all the electrons."}, "notes": ["A Bader charge is not an oxidation state: in a salt it's usually smaller, and in an alloy it also counts how the atoms share the space.", "Our own script averages the atoms' charges, and gives any maximum of the density on a bond between two like atoms of a non-metal or metalloid to those atoms.", "The values leave out spin–orbit coupling.", "The remaining notes are on the crystal's structure and ground state.", "A real form can lie above another if it is made at high pressure or temperature. DFT can also misrank two forms, as r²SCAN puts rutile above anatase, and hcp Co above bcc.", "Without spin–orbit coupling, the gap in r²SCAN of a halide of Tl or Pb is typically about 10% too narrow.", "With spin–orbit coupling a gap in r²SCAN is usually too narrow, so it needn't be nearer the real one than the gap without."], "caution": "The crystal's structure or ground state is in some doubt; see the notes after the results.", "structure": {"cell": {"a": 4.832}, "sites": [["Cs", "1a", 0, 0, 0], ["Pb", "1b", 0.5, 0.5, 0.5], ["F", "3c", 0, 0.5, 0.5]], "relaxed_in": "r²SCAN", "starting_structure": "a measured one from the Crystallography Open Database"}, "values": {"mean_charges_e": {"Cs": 0.92, "Pb": 1.58, "F": -0.83}, "mean_basin_volumes_Å3": {"Cs": 38.0, "Pb": 21.0, "F": 17.9}}, "ground_state": {"method": "r²SCAN", "program": "our DFT code", "energy_above_hull_meV_per_atom": 13, "magnetic_order": "none"}, "notes_on_the_results": {"notes": ["The remaining notes are on the crystal's structure and ground state.", "The crystal lies 13 meV per atom above another structure of this formula, one built by analogy with a form of CsSnF₃, in space group Pnma."]}, "run_times": {"this_property": ["Our DFT code, r²SCAN single point with Bader charges (5 atoms, 500 k-points): 6 s on 4 vCPUs (AMD EPYC)."]}}